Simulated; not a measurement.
{"material": "amorphous Si₇₆Al₂₄ oxynitride with 13% N", "family": "silicate glasses and oxynitrides", "design": {"base": "Si", "second": "Al", "second_percent": 24, "third": null, "third_percent": 0, "fourth": null, "fourth_percent": 0, "nitrogen": 13}, "nominal_atomic_percent": {"Al": 8.68, "N": 8.3, "O": 55.54, "Si": 27.48}, "method": "One cell of this glass, which learned potentials quenched from the melt and DFT then relaxed. One cell's values scatter about the glass's. Springs kept the hot anions from pairing. So fast a quench leaves more disorder than a real glass has, and the composition may really crystallise or unmix. VASP then calculated the cells in r²SCAN+rVV10 at one k-point, without spin. A cell counts as relaxed if no force is over 0.15 eV/Å. A learned potential proposes how the ions follow a strain or a field, and directions in which it slides are pinned. That can leave one cell's modulus a fifth too high. The moduli are Voigt's averages, an upper bound. Neighbours are counted within 1.32 times the cation's usual distance to its three nearest anions, and their means are over the cations. The mean bond length averages each kind of bond's median. The formation energy is from the elements' crystals and molecules, whose runs had their own cutoff and k-meshes, with no correction. The electrons' responses are plain r²SCAN's. The spectrum is of independent electrons on a finer mesh, with the empty bands raised by HSE06's shift. Tauc's line is fitted where α is 30,000 to 200,000 per cm, and no gap is given where it ends well below the cells' lowest transitions. The index is at 633 nm, from ε∞ in a finite field, with that spectrum's dispersion.", "check_against_measurements": {"summary": "Against measurements on dense films and bulk glasses of oxides and oxynitrides, this method's mean error, and its root-mean-square error in a change, were: density 1% low and 5% (45 cases); Young's modulus 18% low and 21% (29 cases); index 1% high and 3% (34 cases); dielectric constant κ 3% low and 37% (76 cases); Tauc gap 13% low and 23% (31 cases, and 1 with no value). Over amorphous materials of all sorts, they were 1% high and 2% for 50 bond lengths, and 1% high and 13% for 53 coordination numbers. No formation energy or thermal conductivity was compared.", "properties": {"density": {"bar": "met", "least_change_taken_as_resolved": "12%"}, "Young's modulus": {"bar": "missed, with an error in a change of 21% (23% among films), against a bar of 11% and 64% for predicting no change", "least_change_taken_as_resolved": "26%"}, "refractive index": {"bar": "missed, with an error in a change of 4.1% among films, against a bar of 3.5% and 19% for predicting no change", "least_change_taken_as_resolved": "7%"}, "dielectric constant κ": {"bar": "missed, with an error in a change of 37% (45% among films), against a bar of 15% and 90% for predicting no change", "least_change_taken_as_resolved": "57%"}, "Tauc gap": {"bar": "missed, with an error in a change of 23%, against a bar of 9% and 39% for predicting no change", "least_change_taken_as_resolved": "26%"}, "mean bond length": {"bar": "missed, with an error in a change of 2.7% among films, against a bar of 2% and 22% for predicting no change", "least_change_taken_as_resolved": "4%"}, "mean coordination number": {"bar": "missed, with an error in a change of 13% (15% among films), against a bar of 10% and 69% for predicting no change", "least_change_taken_as_resolved": "17%"}}}, "atoms_in_the_cell": {"Al": 8, "N": 8, "O": 54, "Si": 27}, "density_g_per_cm3": 2.516, "youngs_modulus_gpa": 101.812, "mean_coordination": 4.0, "mean_bond_length_angstrom": 1.674, "formation_energy_ev_per_atom": -2.695, "bulk_modulus_gpa": 67.735, "shear_modulus_gpa": 40.742, "failures": [], "structure_from_the_learned_potential": {"cubic_cell_side_angstrom": 10.879, "positions_angstrom": {"Al": [[8.922, 3.579, 10.712], [6.648, 0.632, 2.112], [5.129, 6.528, 8.31], [5.266, 9.279, 7.866], [0.296, 3.388, 2.093], [5.81, 7.905, 0.668], [4.952, 4.684, 5.62], [3.136, 4.238, 1.201]], "N": [[10.62, 4.051, 10.035], [5.012, 4.592, 1.062], [6.198, 10.2, 6.511], [10.727, 10.879, 6.291], [4.514, 9.172, 0.76], [3.174, 0.37, 0.264], [0.618, 3.343, 3.909], [5.995, 0.725, 0.346]], "O": [[6.139, 6.846, 2.307], [4.752, 5.958, 6.727], [1.783, 2.626, 1.294], [3.816, 2.949, 7.919], [0.378, 5.041, 1.61], [0.51, 0.483, 0.382], [3.911, 8.0, 8.098], [8.363, 8.307, 2.729], [8.28, 6.764, 6.659], [5.316, 4.939, 3.96], [10.5, 1.759, 8.488], [1.543, 5.696, 4.703], [4.767, 10.342, 9.091], [2.591, 10.268, 2.629], [10.461, 7.514, 5.257], [2.298, 5.019, 10.766], [7.431, 4.701, 2.388], [1.16, 7.408, 8.302], [2.192, 10.292, 5.087], [8.556, 9.309, 7.399], [6.486, 7.843, 8.179], [9.951, 5.025, 5.546], [0.202, 6.742, 10.557], [2.209, 7.734, 6.063], [6.914, 2.26, 2.548], [3.018, 3.753, 5.526], [8.367, 10.17, 4.836], [8.793, 3.158, 4.124], [2.939, 4.356, 2.915], [2.101, 1.467, 6.649], [5.564, 6.641, 10.289], [10.866, 10.116, 3.701], [6.441, 8.339, 4.542], [7.514, 4.666, 10.57], [1.666, 8.979, 0.625], [6.141, 2.229, 8.917], [9.247, 7.331, 8.901], [8.19, 10.771, 1.857], [10.26, 2.618, 6.152], [8.365, 1.064, 6.944], [7.347, 10.82, 9.026], [1.318, 3.734, 7.698], [5.895, 3.525, 6.529], [6.042, 10.774, 3.639], [8.13, 6.335, 4.211], [7.355, 8.629, 0.409], [9.396, 3.16, 1.616], [2.108, 9.844, 7.62], [10.876, 9.295, 9.54], [1.814, 2.19, 9.658], [1.551, 8.096, 3.635], [5.392, 4.707, 8.978], [9.982, 9.148, 1.012], [8.314, 2.025, 10.316]], "Si": [[4.727, 10.661, 10.664], [6.977, 1.256, 9.951], [5.387, 3.288, 8.022], [2.981, 9.771, 1.131], [2.548, 2.982, 6.963], [0.687, 5.246, 0.044], [9.205, 6.415, 5.404], [0.574, 3.01, 8.99], [8.104, 3.263, 2.676], [0.303, 9.762, 0.18], [10.14, 3.562, 4.892], [2.347, 8.227, 7.581], [7.577, 10.633, 7.452], [1.604, 9.701, 3.72], [5.864, 5.097, 2.473], [6.639, 9.942, 4.853], [8.436, 9.274, 1.418], [9.933, 1.367, 7.049], [1.199, 7.208, 4.934], [1.59, 10.848, 6.461], [5.954, 5.023, 10.549], [8.126, 7.822, 7.852], [1.865, 1.399, 0.177], [9.92, 10.228, 4.97], [2.026, 4.251, 4.199], [10.781, 7.687, 9.31], [7.248, 7.453, 3.458]]}}, "structure_relaxed_by_dft": {"cubic_cell_side_angstrom": 10.878, "positions_angstrom": {"Al": [[8.925, 3.59, 10.719], [6.642, 0.637, 2.109], [5.125, 6.519, 8.308], [5.26, 9.264, 7.856], [0.297, 3.387, 2.091], [5.812, 7.909, 0.669], [4.94, 4.672, 5.619], [3.141, 4.234, 1.207]], "N": [[10.625, 4.054, 10.051], [5.016, 4.589, 1.064], [6.193, 10.199, 6.518], [10.724, 10.868, 6.309], [4.512, 9.171, 0.763], [3.179, 0.37, 0.254], [0.622, 3.325, 3.909], [5.994, 0.73, 0.347]], "O": [[6.143, 6.85, 2.302], [4.722, 5.932, 6.741], [1.792, 2.637, 1.287], [3.816, 2.97, 7.929], [0.385, 5.046, 1.624], [0.521, 0.483, 0.382], [3.91, 7.994, 8.092], [8.349, 8.337, 2.737], [8.288, 6.749, 6.659], [5.325, 4.948, 3.967], [10.492, 1.768, 8.501], [1.553, 5.688, 4.696], [4.784, 10.323, 9.092], [2.563, 10.277, 2.61], [10.468, 7.5, 5.257], [2.306, 5.029, 10.774], [7.441, 4.71, 2.393], [1.151, 7.407, 8.303], [2.188, 10.296, 5.083], [8.553, 9.299, 7.39], [6.479, 7.832, 8.164], [9.944, 5.007, 5.543], [0.2, 6.746, 10.564], [2.203, 7.74, 6.06], [6.902, 2.273, 2.53], [3.024, 3.752, 5.531], [8.356, 10.175, 4.832], [8.79, 3.138, 4.12], [2.95, 4.344, 2.917], [2.108, 1.47, 6.658], [5.562, 6.645, 10.285], [10.861, 10.131, 3.704], [6.433, 8.34, 4.545], [7.525, 4.682, 10.573], [1.666, 8.974, 0.596], [6.131, 2.212, 8.912], [9.235, 7.327, 8.909], [8.193, 10.792, 1.847], [10.262, 2.604, 6.155], [8.361, 1.057, 6.943], [7.366, 10.817, 9.035], [1.312, 3.743, 7.7], [5.903, 3.522, 6.525], [6.043, 10.772, 3.63], [8.141, 6.348, 4.202], [7.353, 8.639, 0.407], [9.4, 3.162, 1.615], [2.117, 9.842, 7.622], [10.852, 9.299, 9.533], [1.814, 2.194, 9.651], [1.56, 8.095, 3.627], [5.416, 4.704, 8.979], [9.984, 9.15, 1.018], [8.312, 2.045, 10.309]], "Si": [[4.733, 10.656, 10.662], [6.982, 1.256, 9.953], [5.395, 3.287, 8.021], [2.978, 9.769, 1.119], [2.549, 2.989, 6.97], [0.691, 5.254, 0.055], [9.212, 6.406, 5.4], [0.57, 3.019, 8.995], [8.104, 3.262, 2.674], [0.299, 9.763, 0.173], [10.138, 3.544, 4.89], [2.343, 8.22, 7.582], [7.572, 10.625, 7.458], [1.597, 9.702, 3.716], [5.868, 5.098, 2.477], [6.63, 9.946, 4.859], [8.437, 9.288, 1.417], [9.928, 1.363, 7.064], [1.205, 7.201, 4.925], [1.594, 10.85, 6.465], [5.961, 5.029, 10.552], [8.122, 7.813, 7.846], [1.874, 1.403, 0.171], [9.909, 10.245, 4.974], [2.029, 4.237, 4.197], [10.77, 7.684, 9.312], [7.247, 7.462, 3.459]]}}, "run_times": ["melt and quench on the learned potential PET-MAD-S 1.6 (with VASP's single points, to correct its pressure), 6 runs (97 to 102 atoms): 6,839 to 7,556 s each on 4 vCPUs (AMD EPYC).", "r²SCAN+rVV10 relaxation in VASP, 6 runs (97 to 102 atoms): 289 to 490 s each on 16 vCPUs (AMD EPYC).", "r²SCAN response to a field in VASP, 4 runs (97 to 102 atoms): 682 to 2,407 s each on 16 vCPUs (AMD EPYC, Intel Xeon).", "r²SCAN response to a field in VASP (again, by damped steps, as the Born charges had missed their sum rule), 2 runs (97 to 102 atoms): 2,057 to 2,524 s each on 16 vCPUs (AMD EPYC).", "r²SCAN+rVV10 force constants in VASP, 4 runs (97 to 102 atoms): 341 to 771 s each on 16 vCPUs (AMD EPYC, Intel Xeon).", "r²SCAN+rVV10 elastic constants in VASP, 6 runs (97 to 102 atoms): 564 to 1,112 s each on 16 vCPUs (AMD EPYC, Intel Xeon).", "HSE06 levels in VASP, 4 runs (97 to 102 atoms): 85 to 241 s each on 16 vCPUs (AMD EPYC, Intel Xeon).", "r²SCAN optical spectrum in VASP, 4 runs (97 to 102 atoms): 500 to 699 s each on 16 vCPUs (AMD EPYC)."]}